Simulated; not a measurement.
{"formula": "Cr(NH3)2F3", "space_group": "C2/m", "property": "magnetic ordering temperature, exchange couplings and magnons", "method": {"name": "r²SCAN+U+rVV10 (U = 1 eV on Cr) fit to collinear orders' energies, with a classical Monte Carlo", "program": "The DFT code and UppASD 6.0.2", "known_error": "On oxides and fluorides with a U it was mostly too low, and came within a quarter of the measured ordering temperature for 7 of 9 in our first test but only 1 of 11 in a second, where it gave 0.1 to 2 times the measured one, and it was far too high for a ferromagnetic iodide."}, "notes": ["These values belong to the calculated collinear order, which may well not be the real one, and another order would have others.", "The couplings are from the energies of collinear orders, with the relaxed crystal held. 10 runs were made, in cells of up to 24 atoms. The k-meshes have 48 to 60 points.", "They are fitted to E = −Σ J e·e over pairs of unit vectors, so a positive J favours parallel spins. There are 5 couplings, out to 7.3 Å, which take in those of longer bonds. They have as many terms as there are energies, so nothing tests the fit.", "The model leaves out anisotropy, which can hold a collinear order against a small gain.", "The Curie–Weiss temperature is much rougher than an ordering temperature, and can have the wrong sign where couplings compete.", "A coupling's neighbours are the number of such pairs that an atom of its first site has, on average.", "With the same couplings, quantum spins S would have mean-field and Curie–Weiss temperatures (S + 1)/S times as large as these classical ones.", "With a U the couplings and magnons may still be too strong. Classical spins order too low, which can hide that in the temperature.", "The remaining notes are on the crystal's structure and ground state.", "In our tests on oxides, the gap in r²SCAN with a U missed measured ones by 0.5 eV on average, and was about as often too wide as too narrow.", "r²SCAN+U+rVV10 can choose the wrong magnetic order, or give one to a crystal that really has none."], "caution": "Some of these results are doubtful; see the notes after them.", "structure": {"cell": {"a": 9.836, "b": 3.895, "c": 6.816, "beta": 131.95}, "sites": [["Cr", "2a", 0, 0, 0], ["N", "4i", 0.2819, 0, 0.2866], ["H", "4i", 0.3317, 0, 0.474], ["H", "8j", 0.1613, 0.292, 0.7271], ["F", "2b", 0, 0.5, 0], ["F", "4i", 0.015, 0, 0.738]], "relaxed_in": "r²SCAN+U+rVV10 (U = 1 eV on Cr)", "starting_structure": "a calculated one, made by putting other elements into a structure from the Materials Project or the Crystallography Open Database and relaxing it with the learned potential PET-OMat"}, "values": {"neel_temperature_K": null, "mean_field_temperature_K": 64, "curie_weiss_temperature_K": -64, "model_keeps_the_order": false, "magnon_bandwidth_meV": null, "mean_spins_with_what_they_induce_μB": {"Cr": 3.0}, "chief_couplings": [{"pair": "Cr–Cr", "distance_Å": 3.89, "neighbours": 2, "spins": "opposed", "J_meV": -8.2}, {"pair": "Cr–Cr", "distance_Å": 5.29, "neighbours": 4, "spins": "half opposed", "J_meV": -0.03}, {"pair": "Cr–Cr", "distance_Å": 5.44, "neighbours": 4, "spins": "half opposed", "J_meV": 0.03}, {"pair": "Cr–Cr", "distance_Å": 6.82, "neighbours": 2, "spins": "parallel", "J_meV": -0.01}, {"pair": "Cr–Cr", "distance_Å": 7.32, "neighbours": 2, "spins": "opposed", "J_meV": -0.05}]}, "ground_state": {"method": "r²SCAN+U+rVV10", "program": "dft", "energy_above_hull_meV_per_atom": 3, "magnetic_order": "antiferromagnetic"}, "notes_on_the_results": {"notes": ["All of one atom's couplings add up to: Cr +16.5 meV. In such a sum each counts as positive where it favours this order. In the model, parallel spins lie 16 meV per spin above this order, with the structure held.", "Cooled in UppASD, the model ends in a spiral or canted state, 0.01 meV per spin below this order. That gain is 0.1% of the cooled state's energy. In that state the Cr–Cr pairs at 5.44 Å that are opposed in this order have a mean cosine of 0.00, and the Cr–Cr pairs at 5.44 Å that are parallel in this order have a mean cosine of 0.00.", "In a classical Monte Carlo (UppASD) the cooled state orders at 6.3 K, against 64 K in mean field. Since that state isn't the collinear order that was calculated, only the mean-field figure, which is nearly the same for both, is given as a value. Its couplings of over a twentieth of the strongest join the spins only into chains. The Monte Carlo's figure then rests on what little holds the order together, and on the shape of the sample that was simulated, so it isn't given as a value. Whether and where the real crystal orders would also depend on quantum fluctuations and on the anisotropy, which is left out."]}, "run_times": {"this_property": ["r²SCAN+U+rVV10 single point, 10 runs (24 atoms, spin-polarised): from 4 s (48 k-points) to 13 s (60 k-points) on 16 vCPUs, summing to 84 s.", "UppASD, classical Heisenberg Monte Carlo temperature scan with the model's ground state and spin waves (2 spins and 14 couplings per cell, supercells of some thousands of spins): 44 s on 16 vCPUs (AMD EPYC).", "Together these used 34 vCPU-minutes."]}}